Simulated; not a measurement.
{"material": "amorphous Be₀.₆Tb₀.₄O₁.₂ on GaN", "family": "amorphous insulators on GaN and silicon carbide", "design": {"channel": "GaN", "host": "Be", "guest": "Tb", "share": 0.4, "nitrogen": 0}, "what": "one periodic stack of amorphous Be₀.₆Tb₀.₄O₁.₂ and GaN(0001), with two interfaces", "formula": "Be33Ga120Tb22H18N120O75", "method": "Quenched from the melt with the learned potential PET-MAD, and partly relaxed in r²SCAN (our DFT code) with the channel's inner planes held. The barriers use this stack's line-up, HSE06 edges for the channel, and dielectric-dependent PBE0 edges for the vibrating glass. The channel is two mirrored halves, whose backs are capped with hydrogen and face each other across a gap.", "check_against_measurements": {"summary": "Barriers for holes were compared with 18 photoemission values from three groups, mostly of simple oxides on GaN. A change of insulator within one group's values was 0.63 eV off, against 1.03 eV for predicting no change, but among the metal oxides alone it was hardly better than predicting no change. Barriers for electrons failed the same check (1.6 eV off, no better than no change), and oxynitrides, the interface's own dipole and the other properties are unchecked.", "properties": {"barrier for holes": {"bar": "missed, with an error in a change of 0.63 eV, where 0.5 was allowed and predicting no change gives 1.03", "least_change_taken_as_resolved": "0.65 eV"}}, "failed": {"barrier for electrons": "an error in a change of 1.63 eV, against a bar of 0.50 and 1.60 for predicting no change"}}, "known_limit": "Against 12 measured cases on GaN and SiC, ten of this method's conduction edges were within about 0.8 eV, as often high as low. MgO's was about 3 eV too low, and that of an oxide of Al and Ti 1.5 eV too high. So a change in the barrier for electrons between insulators was no better than predicting none. Where our DFT code holds a lanthanide's 4f shell in the core, it uses pslibrary's PAW files with an added f projector. That projector was set by agreement with VASP, so a repeat in VASP isn't wholly independent.", "caveats": ["The learned potential treated Tb as Y. DFT has Tb with its 4f shell in the core, so the edges leave out any 4f levels.", "By our own rule, a cell is partly crystallised if its cations' strongest Bragg peak is over half a perfect crystal's. Glassy ones have 0.15 to 0.4 of it, and some lie between.", "The hybrid's gaps of these glasses can miss those of real films by about 2 eV either way. Silica's is 9.9 eV against a measured 8.9 (Afanas'ev and Stesmans, 2000), and MgO's barriers on GaN are 2.3 eV for holes and 0.1 for electrons, against a measured 1.2 and 2.8 (Supardan and colleagues, 2019)."], "quench_ps": 13.8, "partly_crystallised": false, "strongest_bragg_peak_of_the_cations": 0.168, "barriers_ev": {"electrons": 1.494, "holes": 1.7}, "r2scan_gap_at_one_k_point_ev": 2.426, "largest_force_left_ev_angstrom": 0.032, "structure_from_learned_potential": {"lattice_angstrom": [[9.567, 5.524, 0.0], [-9.567, 5.524, 0.0], [0.0, 0.0, 44.805]], "sites_fractional": [["Ga", 0.0055, 0.5009, 0.6241], ["Ga", 0.1668, 0.8372, 0.6269], ["Ga", 0.0019, 0.0024, 0.6262], ["Ga", 0.1662, 0.336, 0.6286], ["Ga", 0.3323, 0.6647, 0.6275], ["Ga", 0.3335, 0.1664, 0.6241], ["Ga", 0.4999, 0.4953, 0.6261], ["Ga", 0.667, 0.8299, 0.6241], ["Ga", 0.4945, 0.9928, 0.6265], ["Ga", 0.6685, 0.3318, 0.6252], ["Ga", 0.8282, 0.6613, 0.6262], ["Ga", 0.8365, 0.1625, 0.6273], ["N", 0.1707, 0.6726, 0.6118], ["N", 0.3341, 0.9993, 0.611], ["N", 0.1663, 0.1708, 0.6115], ["N", 0.3341, 0.499, 0.6128], ["N", 0.4986, 0.83, 0.612], ["N", 0.5025, 0.3314, 0.611], ["N", 0.6644, 0.6609, 0.6108], ["N", 0.834, 0.9971, 0.6114], ["N", 0.6664, 0.1613, 0.6137], ["N", 0.8359, 0.4994, 0.6117], ["N", 0.9964, 0.8307, 0.6132], ["N", 0.9998, 0.3302, 0.6119], ["Ga", 0.168, 0.6683, 0.5684], ["Ga", 0.3335, 0.9997, 0.568], ["Ga", 0.1663, 0.1679, 0.5684], ["Ga", 0.3332, 0.4996, 0.569], ["Ga", 0.4992, 0.8325, 0.5684], ["Ga", 0.5003, 0.3334, 0.5679], ["Ga", 0.6662, 0.6654, 0.5678], ["Ga", 0.8339, 1.0, 0.5682], ["Ga", 0.6667, 0.1655, 0.569], ["Ga", 0.8338, 0.5003, 0.5681], ["Ga", 0.9996, 0.833, 0.5689], ["Ga", 0.0004, 0.3323, 0.5685], ["N", 0.0, 0.5, 0.554], ["N", 0.1667, 0.8333, 0.554], ["N", 0.0, 0.0, 0.554], ["N", 0.1667, 0.3333, 0.554], ["N", 0.3333, 0.6667, 0.554], ["N", 0.3333, 0.1667, 0.554], ["N", 0.5, 0.5, 0.554], ["N", 0.6667, 0.8333, 0.554], ["N", 0.5, 0.0, 0.554], ["N", 0.6667, 0.3333, 0.554], ["N", 0.8333, 0.6667, 0.554], ["N", 0.8333, 0.1667, 0.554], ["Ga", 0.0, 0.5, 0.5103], ["Ga", 0.1667, 0.8333, 0.5103], ["Ga", 0.0, 0.0, 0.5103], ["Ga", 0.1667, 0.3333, 0.5103], ["Ga", 0.3333, 0.6667, 0.5103], ["Ga", 0.3333, 0.1667, 0.5103], ["Ga", 0.5, 0.5, 0.5103], ["Ga", 0.6667, 0.8333, 0.5103], ["Ga", 0.5, 0.0, 0.5103], ["Ga", 0.6667, 0.3333, 0.5103], ["Ga", 0.8333, 0.6667, 0.5103], ["Ga", 0.8333, 0.1667, 0.5103], ["N", 0.1667, 0.6667, 0.496], ["N", 0.3333, 1.0, 0.496], ["N", 0.1667, 0.1667, 0.496], ["N", 0.3333, 0.5, 0.496], ["N", 0.5, 0.8333, 0.496], ["N", 0.5, 0.3333, 0.496], ["N", 0.6667, 0.6667, 0.496], ["N", 0.8333, 1.0, 0.496], ["N", 0.6667, 0.1667, 0.496], ["N", 0.8333, 0.5, 0.496], ["N", 0.0, 0.8333, 0.496], ["N", 1.0, 0.3333, 0.496], ["Ga", 0.1667, 0.6667, 0.4523], ["Ga", 0.3333, 1.0, 0.4523], ["Ga", 0.1667, 0.1667, 0.4523], ["Ga", 0.3333, 0.5, 0.4523], ["Ga", 0.5, 0.8333, 0.4523], ["Ga", 0.5, 0.3333, 0.4523], ["Ga", 0.6667, 0.6667, 0.4523], ["Ga", 0.8333, 1.0, 0.4523], ["Ga", 0.6667, 0.1667, 0.4523], ["Ga", 0.8333, 0.5, 0.4523], ["Ga", 0.0, 0.8333, 0.4523], ["Ga", 1.0, 0.3333, 0.4523], ["N", 0.0, 0.5, 0.438], ["N", 0.1667, 0.8333, 0.438], ["N", 0.0, 0.0, 0.438], ["N", 0.1667, 0.3333, 0.438], ["N", 0.3333, 0.6667, 0.438], ["N", 0.3333, 0.1667, 0.438], ["N", 0.5, 0.5, 0.438], ["N", 0.6667, 0.8333, 0.438], ["N", 0.5, 0.0, 0.438], ["N", 0.6667, 0.3333, 0.438], ["N", 0.8333, 0.6667, 0.438], ["N", 0.8333, 0.1667, 0.438], ["Ga", 0.0, 0.5, 0.3943], ["Ga", 0.1667, 0.8333, 0.3943], ["Ga", 0.0, 0.0, 0.3943], ["Ga", 0.1667, 0.3333, 0.3943], ["Ga", 0.3333, 0.6667, 0.3943], ["Ga", 0.3333, 0.1667, 0.3943], ["Ga", 0.5, 0.5, 0.3943], ["Ga", 0.6667, 0.8333, 0.3943], ["Ga", 0.5, 0.0, 0.3943], ["Ga", 0.6667, 0.3333, 0.3943], ["Ga", 0.8333, 0.6667, 0.3943], ["Ga", 0.8333, 0.1667, 0.3943], ["N", 0.1667, 0.6667, 0.3801], ["N", 0.3333, 1.0, 0.3801], ["N", 0.1667, 0.1667, 0.3801], ["N", 0.3333, 0.5, 0.3801], ["N", 0.5, 0.8333, 0.3801], ["N", 0.5, 0.3333, 0.3801], ["N", 0.6667, 0.6667, 0.3801], ["N", 0.8333, 1.0, 0.3801], ["N", 0.6667, 0.1667, 0.3801], ["N", 0.8333, 0.5, 0.3801], ["N", 0.0, 0.8333, 0.3801], ["N", 1.0, 0.3333, 0.3801], ["H", 0.3333, 1.0, 0.3573], ["H", 0.1667, 0.1667, 0.3573], ["H", 0.3333, 0.5, 0.3573], ["H", 0.5, 0.8333, 0.3573], ["H", 0.6667, 0.6667, 0.3573], ["H", 0.6667, 0.1667, 0.3573], ["H", 0.8333, 0.5, 0.3573], ["H", 0.0, 0.8333, 0.3573], ["H", 1.0, 0.3333, 0.3573], ["Ga", 0.9998, 0.4958, 0.0029], ["Ga", 0.1752, 0.8417, 0.0012], ["Ga", 0.0045, 0.0003, 0.0], ["Ga", 0.1661, 0.3319, 0.0009], ["Ga", 0.3293, 0.6614, 0.997], ["Ga", 0.3329, 0.1649, 0.0016], ["Ga", 0.5046, 0.5006, 0.0007], ["Ga", 0.6637, 0.8278, 0.996], ["Ga", 0.5049, 0.0011, 0.9976], ["Ga", 0.6648, 0.3309, 0.9987], ["Ga", 0.8346, 0.6681, 0.0015], ["Ga", 0.8372, 0.1618, 0.9996], ["N", 0.1684, 0.6687, 0.0138], ["N", 0.341, 0.003, 0.0152], ["N", 0.167, 0.1664, 0.0153], ["N", 0.3357, 0.4994, 0.0135], ["N", 0.4981, 0.8284, 0.0119], ["N", 0.5008, 0.3324, 0.0143], ["N", 0.6679, 0.6679, 0.0146], ["N", 0.8316, 0.9919, 0.0131], ["N", 0.6714, 0.167, 0.0133], ["N", 0.8317, 0.4982, 0.0142], ["N", 0.0038, 0.8341, 0.0146], ["N", 0.9988, 0.3297, 0.0161], ["Ga", 0.168, 0.6675, 0.0577], ["Ga", 0.3352, 0.0005, 0.0582], ["Ga", 0.1665, 0.1667, 0.0583], ["Ga", 0.3337, 0.5004, 0.0574], ["Ga", 0.5, 0.8325, 0.0563], ["Ga", 0.5005, 0.3334, 0.0579], ["Ga", 0.6667, 0.6678, 0.0579], ["Ga", 0.8325, 0.9982, 0.0571], ["Ga", 0.6673, 0.1667, 0.0571], ["Ga", 0.8324, 0.4993, 0.0579], ["Ga", 0.0007, 0.8338, 0.0581], ["Ga", 0.9994, 0.332, 0.0587], ["N", 0.0, 0.5, 0.0723], ["N", 0.1667, 0.8333, 0.0723], ["N", 0.0, 0.0, 0.0723], ["N", 0.1667, 0.3333, 0.0723], ["N", 0.3333, 0.6667, 0.0723], ["N", 0.3333, 0.1667, 0.0723], ["N", 0.5, 0.5, 0.0723], ["N", 0.6667, 0.8333, 0.0723], ["N", 0.5, 0.0, 0.0723], ["N", 0.6667, 0.3333, 0.0723], ["N", 0.8333, 0.6667, 0.0723], ["N", 0.8333, 0.1667, 0.0723], ["Ga", 0.0, 0.5, 0.1159], ["Ga", 0.1667, 0.8333, 0.1159], ["Ga", 0.0, 0.0, 0.1159], ["Ga", 0.1667, 0.3333, 0.1159], ["Ga", 0.3333, 0.6667, 0.1159], ["Ga", 0.3333, 0.1667, 0.1159], ["Ga", 0.5, 0.5, 0.1159], ["Ga", 0.6667, 0.8333, 0.1159], ["Ga", 0.5, 0.0, 0.1159], ["Ga", 0.6667, 0.3333, 0.1159], ["Ga", 0.8333, 0.6667, 0.1159], ["Ga", 0.8333, 0.1667, 0.1159], ["N", 0.1667, 0.6667, 0.1302], ["N", 0.3333, 1.0, 0.1302], ["N", 0.1667, 0.1667, 0.1302], ["N", 0.3333, 0.5, 0.1302], ["N", 0.5, 0.8333, 0.1302], ["N", 0.5, 0.3333, 0.1302], ["N", 0.6667, 0.6667, 0.1302], ["N", 0.8333, 1.0, 0.1302], ["N", 0.6667, 0.1667, 0.1302], ["N", 0.8333, 0.5, 0.1302], ["N", 0.0, 0.8333, 0.1302], ["N", 1.0, 0.3333, 0.1302], ["Ga", 0.1667, 0.6667, 0.1739], ["Ga", 0.3333, 1.0, 0.1739], ["Ga", 0.1667, 0.1667, 0.1739], ["Ga", 0.3333, 0.5, 0.1739], ["Ga", 0.5, 0.8333, 0.1739], ["Ga", 0.5, 0.3333, 0.1739], ["Ga", 0.6667, 0.6667, 0.1739], ["Ga", 0.8333, 1.0, 0.1739], ["Ga", 0.6667, 0.1667, 0.1739], ["Ga", 0.8333, 0.5, 0.1739], ["Ga", 0.0, 0.8333, 0.1739], ["Ga", 1.0, 0.3333, 0.1739], ["N", 0.0, 0.5, 0.1882], ["N", 0.1667, 0.8333, 0.1882], ["N", 0.0, 0.0, 0.1882], ["N", 0.1667, 0.3333, 0.1882], ["N", 0.3333, 0.6667, 0.1882], ["N", 0.3333, 0.1667, 0.1882], ["N", 0.5, 0.5, 0.1882], ["N", 0.6667, 0.8333, 0.1882], ["N", 0.5, 0.0, 0.1882], ["N", 0.6667, 0.3333, 0.1882], ["N", 0.8333, 0.6667, 0.1882], ["N", 0.8333, 0.1667, 0.1882], ["Ga", 0.0, 0.5, 0.2319], ["Ga", 0.1667, 0.8333, 0.2319], ["Ga", 0.0, 0.0, 0.2319], ["Ga", 0.1667, 0.3333, 0.2319], ["Ga", 0.3333, 0.6667, 0.2319], ["Ga", 0.3333, 0.1667, 0.2319], ["Ga", 0.5, 0.5, 0.2319], ["Ga", 0.6667, 0.8333, 0.2319], ["Ga", 0.5, 0.0, 0.2319], ["Ga", 0.6667, 0.3333, 0.2319], ["Ga", 0.8333, 0.6667, 0.2319], ["Ga", 0.8333, 0.1667, 0.2319], ["N", 0.1667, 0.6667, 0.2462], ["N", 0.3333, 1.0, 0.2462], ["N", 0.1667, 0.1667, 0.2462], ["N", 0.3333, 0.5, 0.2462], ["N", 0.5, 0.8333, 0.2462], ["N", 0.5, 0.3333, 0.2462], ["N", 0.6667, 0.6667, 0.2462], ["N", 0.8333, 1.0, 0.2462], ["N", 0.6667, 0.1667, 0.2462], ["N", 0.8333, 0.5, 0.2462], ["N", 0.0, 0.8333, 0.2462], ["N", 1.0, 0.3333, 0.2462], ["H", 0.3333, 1.0, 0.2689], ["H", 0.1667, 0.1667, 0.2689], ["H", 0.3333, 0.5, 0.2689], ["H", 0.5, 0.8333, 0.2689], ["H", 0.6667, 0.6667, 0.2689], ["H", 0.6667, 0.1667, 0.2689], ["H", 0.8333, 0.5, 0.2689], ["H", 0.0, 0.8333, 0.2689], ["H", 1.0, 0.3333, 0.2689], ["O", 0.0352, 0.5128, 0.6642], ["Tb", 0.4641, 0.312, 0.9325], ["O", 0.6814, 0.3453, 0.6669], ["Be", 0.3941, 0.994, 0.7938], ["O", 0.2938, 0.6205, 0.9556], ["O", 0.6614, 0.4557, 0.7165], ["O", 0.7816, 0.24, 0.8902], ["O", 0.8539, 0.7249, 0.8051], ["Be", 0.2681, 0.859, 0.7493], ["O", 0.3012, 0.9993, 0.7655], ["O", 0.9565, 0.7943, 0.9054], ["O", 0.9522, 0.3562, 0.8382], ["Be", 0.2954, 0.4981, 0.8533], ["O", 0.0338, 0.026, 0.9582], ["Tb", 0.9197, 0.9833, 0.7966], ["Tb", 0.8246, 0.5532, 0.7704], ["O", 0.3204, 0.9027, 0.7172], ["Tb", 0.3214, 0.3176, 0.6935], ["O", 0.6643, 0.6246, 0.7624], ["O", 0.0843, 0.4294, 0.9121], ["O", 0.2502, 0.4212, 0.8207], ["O", 0.4353, 0.7781, 0.8946], ["O", 0.184, 0.886, 0.6674], ["O", 0.1739, 0.7244, 0.899], ["Tb", 0.9104, 0.1513, 0.8708], ["Be", 0.8301, 0.6339, 0.896], ["O", 0.2064, 0.0784, 0.7142], ["Be", 0.697, 0.6977, 0.679], ["O", 0.007, 0.4901, 0.9615], ["Tb", 0.595, 0.8397, 0.8563], ["O", 0.9235, 0.4241, 0.781], ["Be", 0.1686, 0.5204, 0.6807], ["O", 0.655, 0.3304, 0.957], ["O", 0.3164, 0.1558, 0.9605], ["O", 0.66, 0.8001, 0.6642], ["O", 0.8323, 0.6049, 0.8599], ["O", 0.4725, 0.9644, 0.6687], ["Be", 0.723, 0.7455, 0.7402], ["Be", 0.9184, 0.6876, 0.8326], ["O", 0.8366, 0.6778, 0.96], ["Be", 0.6919, 0.5967, 0.9449], ["Tb", 0.9843, 0.3154, 0.7469], ["O", 0.436, 0.7172, 0.745], ["Be", 0.2818, 0.6979, 0.8829], ["Tb", 0.1204, 0.5284, 0.8079], ["Tb", 0.9984, 0.5092, 0.8746], ["O", 0.8437, 0.1418, 0.6682], ["Be", 0.1527, 0.2818, 0.8372], ["O", 0.629, 0.3415, 0.7715], ["Be", 0.1008, 0.8974, 0.8904], ["Tb", 0.6598, 0.1541, 0.6948], ["O", 0.3652, 0.2349, 0.7937], ["Be", 0.582, 0.5344, 0.7299], ["O", 0.9656, 0.6448, 0.7334], ["Be", 0.5863, 0.3168, 0.7374], ["O", 0.2038, 0.7096, 0.7619], ["O", 0.2043, 0.4701, 0.7666], ["Tb", 0.3894, 0.446, 0.7818], ["Be", 0.2709, 0.6121, 0.7477], ["O", 0.8372, 0.1213, 0.7772], ["O", 0.5809, 0.279, 0.8297], ["Be", 0.6867, 0.6815, 0.7999], ["O", 0.1329, 0.3288, 0.9609], ["Be", 0.3515, 0.3896, 0.8847], ["Tb", 0.8504, 0.8992, 0.9269], ["Be", 0.1859, 0.022, 0.9461], ["O", 0.2241, 0.0113, 0.9103], ["Be", 0.6467, 0.1311, 0.8749], ["O", 0.3188, 0.6515, 0.669], ["O", 0.4445, 0.5477, 0.8688], ["Be", 0.1498, 0.3271, 0.9072], ["Be", 0.6337, 0.4519, 0.6794], ["O", 0.5085, 0.4688, 0.6675], ["Be", 0.3438, 0.058, 0.7271], ["O", 0.7736, 0.9218, 0.8827], ["O", 0.4955, 0.1795, 0.7211], ["O", 0.1845, 0.8758, 0.9597], ["O", 0.6564, 0.7984, 0.9543], ["Tb", 0.6063, 0.9053, 0.7692], ["Be", 0.525, 0.2865, 0.7984], ["O", 0.0281, 0.0322, 0.6674], ["O", 0.8685, 0.5186, 0.9103], ["Tb", 0.372, 0.9201, 0.9231], ["Tb", 0.5002, 0.7823, 0.6975], ["O", 0.1945, 0.331, 0.8704], ["Be", 0.0177, 0.179, 0.9483], ["O", 0.1306, 0.9191, 0.8567], ["O", 0.0181, 0.1627, 0.9128], ["O", 0.6416, 0.6822, 0.7113], ["O", 0.1081, 0.0828, 0.7675], ["O", 0.4961, 0.0694, 0.8863], ["Tb", 0.6028, 0.4755, 0.8558], ["Be", 0.9562, 0.1106, 0.6817], ["Tb", 0.464, 0.6291, 0.9266], ["O", 0.5687, 0.5401, 0.8135], ["O", 0.9766, 0.1179, 0.7184], ["O", 0.4238, 0.4243, 0.7345], ["O", 0.6768, 0.6006, 0.9098], ["Be", 0.0881, 0.0755, 0.7334], ["O", 0.1427, 0.5455, 0.7173], ["Be", 0.1687, 0.8375, 0.8344], ["O", 0.5398, 0.5106, 0.9593], ["Tb", 0.8869, 0.5124, 0.6943], ["Tb", 0.0268, 0.6794, 0.9387], ["O", 0.0564, 0.6817, 0.8272], ["Tb", 0.355, 0.0997, 0.8592], ["Be", 0.1734, 0.0275, 0.6779], ["O", 0.5458, 0.0401, 0.7882], ["O", 0.2343, 0.601, 0.8553], ["O", 0.8312, 0.3213, 0.7192], ["O", 0.4336, 0.3047, 0.8815], ["Be", 0.0983, 0.6375, 0.7359], ["O", 0.6752, 0.8231, 0.8082], ["O", 0.675, 0.9857, 0.7211], ["Be", 0.32, 0.91, 0.6828], ["O", 0.3214, 0.3999, 0.9182], ["O", 0.3135, 0.1591, 0.6642], ["Be", 0.2535, 0.1062, 0.7768], ["O", 0.1744, 0.3669, 0.6707], ["Tb", 0.823, 0.3117, 0.9355], ["Be", 0.137, 0.4685, 0.9472], ["Tb", 0.7485, 0.2262, 0.8084], ["O", 0.3171, 0.936, 0.8227], ["O", 0.8627, 0.1536, 0.9586], ["O", 0.8135, 0.8929, 0.7501], ["O", 0.5131, 0.0039, 0.9575], ["O", 0.6855, 0.066, 0.847], ["O", 0.0294, 0.1364, 0.8311], ["Be", 0.8226, 0.0089, 0.7296], ["O", 0.7826, 0.6261, 0.6679]]}, "structure_after_r2scan": {"lattice_angstrom": [[9.567, 5.524, 0.0], [-9.567, 5.524, 0.0], [0.0, 0.0, 44.805]], "sites_fractional": [["Ga", 0.0046, 0.5033, 0.6247], ["Ga", 0.167, 0.8397, 0.6275], ["Ga", 0.0027, 0.0055, 0.6265], ["Ga", 0.166, 0.3387, 0.6289], ["Ga", 0.3319, 0.6666, 0.6277], ["Ga", 0.3341, 0.1689, 0.6244], ["Ga", 0.5003, 0.4978, 0.6258], ["Ga", 0.668, 0.8322, 0.6241], ["Ga", 0.494, 0.9945, 0.6266], ["Ga", 0.6692, 0.3355, 0.6253], ["Ga", 0.8289, 0.6643, 0.6263], ["Ga", 0.8371, 0.1652, 0.6272], ["N", 0.1706, 0.6747, 0.612], ["N", 0.3339, 0.0012, 0.6112], ["N", 0.1671, 0.1734, 0.6117], ["N", 0.3341, 0.5012, 0.6129], ["N", 0.499, 0.8319, 0.6123], ["N", 0.5028, 0.3335, 0.611], ["N", 0.6651, 0.6634, 0.6108], ["N", 0.8349, 0.9998, 0.6115], ["N", 0.6662, 0.1637, 0.614], ["N", 0.8363, 0.5025, 0.6117], ["N", 0.9972, 0.8337, 0.6134], ["N", 0.0003, 0.3334, 0.612], ["Ga", 0.168, 0.6687, 0.5686], ["Ga", 0.3334, 0.9999, 0.5681], ["Ga", 0.1665, 0.1684, 0.5685], ["Ga", 0.333, 0.4998, 0.569], ["Ga", 0.4991, 0.8327, 0.5685], ["Ga", 0.5003, 0.3334, 0.5679], ["Ga", 0.6664, 0.6657, 0.5678], ["Ga", 0.8341, 0.0004, 0.5682], ["Ga", 0.6666, 0.1658, 0.5691], ["Ga", 0.834, 0.5008, 0.5682], ["Ga", 0.9997, 0.8334, 0.569], ["Ga", 0.0006, 0.3329, 0.5686], ["N", 0.0, 0.5, 0.554], ["N", 0.1667, 0.8333, 0.554], ["N", 0.0, 0.0, 0.554], ["N", 0.1667, 0.3333, 0.554], ["N", 0.3333, 0.6667, 0.554], ["N", 0.3333, 0.1667, 0.554], ["N", 0.5, 0.5, 0.554], ["N", 0.6667, 0.8333, 0.554], ["N", 0.5, 0.0, 0.554], ["N", 0.6667, 0.3333, 0.554], ["N", 0.8333, 0.6667, 0.554], ["N", 0.8333, 0.1667, 0.554], ["Ga", 0.0, 0.5, 0.5103], ["Ga", 0.1667, 0.8333, 0.5103], ["Ga", 0.0, 0.0, 0.5103], ["Ga", 0.1667, 0.3333, 0.5103], ["Ga", 0.3333, 0.6667, 0.5103], ["Ga", 0.3333, 0.1667, 0.5103], ["Ga", 0.5, 0.5, 0.5103], ["Ga", 0.6667, 0.8333, 0.5103], ["Ga", 0.5, 0.0, 0.5103], ["Ga", 0.6667, 0.3333, 0.5103], ["Ga", 0.8333, 0.6667, 0.5103], ["Ga", 0.8333, 0.1667, 0.5103], ["N", 0.1667, 0.6667, 0.496], ["N", 0.3333, 1.0, 0.496], ["N", 0.1667, 0.1667, 0.496], ["N", 0.3333, 0.5, 0.496], ["N", 0.5, 0.8333, 0.496], ["N", 0.5, 0.3333, 0.496], ["N", 0.6667, 0.6667, 0.496], ["N", 0.8333, 1.0, 0.496], ["N", 0.6667, 0.1667, 0.496], ["N", 0.8333, 0.5, 0.496], ["N", 0.0, 0.8333, 0.496], ["N", 1.0, 0.3333, 0.496], ["Ga", 0.1667, 0.6667, 0.4523], ["Ga", 0.3333, 1.0, 0.4523], ["Ga", 0.1667, 0.1667, 0.4523], ["Ga", 0.3333, 0.5, 0.4523], ["Ga", 0.5, 0.8333, 0.4523], ["Ga", 0.5, 0.3333, 0.4523], ["Ga", 0.6667, 0.6667, 0.4523], ["Ga", 0.8333, 1.0, 0.4523], ["Ga", 0.6667, 0.1667, 0.4523], ["Ga", 0.8333, 0.5, 0.4523], ["Ga", 0.0, 0.8333, 0.4523], ["Ga", 1.0, 0.3333, 0.4523], ["N", 0.0, 0.5, 0.438], ["N", 0.1667, 0.8333, 0.438], ["N", 0.0, 0.0, 0.438], ["N", 0.1667, 0.3333, 0.438], ["N", 0.3333, 0.6667, 0.438], ["N", 0.3333, 0.1667, 0.438], ["N", 0.5, 0.5, 0.438], ["N", 0.6667, 0.8333, 0.438], ["N", 0.5, 0.0, 0.438], ["N", 0.6667, 0.3333, 0.438], ["N", 0.8333, 0.6667, 0.438], ["N", 0.8333, 0.1667, 0.438], ["Ga", 0.0, 0.5, 0.3943], ["Ga", 0.1667, 0.8333, 0.3943], ["Ga", 0.0, 0.0, 0.3943], ["Ga", 0.1667, 0.3333, 0.3943], ["Ga", 0.3333, 0.6667, 0.3943], ["Ga", 0.3333, 0.1667, 0.3943], ["Ga", 0.5, 0.5, 0.3943], ["Ga", 0.6667, 0.8333, 0.3943], ["Ga", 0.5, 0.0, 0.3943], ["Ga", 0.6667, 0.3333, 0.3943], ["Ga", 0.8333, 0.6667, 0.3943], ["Ga", 0.8333, 0.1667, 0.3943], ["N", 0.1667, 0.6667, 0.3801], ["N", 0.3333, 1.0, 0.3801], ["N", 0.1667, 0.1667, 0.3801], ["N", 0.3333, 0.5, 0.3801], ["N", 0.5, 0.8333, 0.3801], ["N", 0.5, 0.3333, 0.3801], ["N", 0.6667, 0.6667, 0.3801], ["N", 0.8333, 1.0, 0.3801], ["N", 0.6667, 0.1667, 0.3801], ["N", 0.8333, 0.5, 0.3801], ["N", 0.0, 0.8333, 0.3801], ["N", 1.0, 0.3333, 0.3801], ["H", 0.3333, 1.0, 0.3573], ["H", 0.1667, 0.1667, 0.3573], ["H", 0.3333, 0.5, 0.3573], ["H", 0.5, 0.8333, 0.3573], ["H", 0.6667, 0.6667, 0.3573], ["H", 0.6667, 0.1667, 0.3573], ["H", 0.8333, 0.5, 0.3573], ["H", 0.0, 0.8333, 0.3573], ["H", 1.0, 0.3333, 0.3573], ["Ga", 0.9974, 0.4962, 0.0038], ["Ga", 0.1741, 0.8443, 0.0007], ["Ga", 0.0035, 0.0017, 0.9993], ["Ga", 0.1637, 0.3331, 0.0009], ["Ga", 0.3268, 0.6623, 0.9971], ["Ga", 0.3327, 0.166, 0.9996], ["Ga", 0.5, 0.5012, 0.0013], ["Ga", 0.6632, 0.8263, 0.9966], ["Ga", 0.5043, 0.0, 0.9979], ["Ga", 0.6626, 0.3312, 0.9992], ["Ga", 0.831, 0.6674, 0.0025], ["Ga", 0.8349, 0.1614, 0.9999], ["N", 0.1667, 0.6709, 0.0137], ["N", 0.3405, 0.0047, 0.0146], ["N", 0.1674, 0.1675, 0.0145], ["N", 0.3317, 0.5002, 0.0138], ["N", 0.4977, 0.8275, 0.012], ["N", 0.4979, 0.3325, 0.0141], ["N", 0.6648, 0.6672, 0.0154], ["N", 0.8309, 0.9918, 0.013], ["N", 0.6696, 0.1668, 0.0135], ["N", 0.8294, 0.4981, 0.0148], ["N", 0.0027, 0.8358, 0.0143], ["N", 0.9967, 0.3295, 0.0163], ["Ga", 0.168, 0.6682, 0.0577], ["Ga", 0.3352, 0.0011, 0.0578], ["Ga", 0.1669, 0.1669, 0.0578], ["Ga", 0.333, 0.5005, 0.0576], ["Ga", 0.4999, 0.8322, 0.0564], ["Ga", 0.4997, 0.3329, 0.0578], ["Ga", 0.6662, 0.6676, 0.0583], ["Ga", 0.8325, 0.9981, 0.0571], ["Ga", 0.6671, 0.1666, 0.0572], ["Ga", 0.8319, 0.4991, 0.0583], ["Ga", 0.0008, 0.8343, 0.058], ["Ga", 0.9992, 0.3319, 0.0588], ["N", 0.0, 0.5, 0.0723], ["N", 0.1667, 0.8333, 0.0723], ["N", 0.0, 0.0, 0.0723], ["N", 0.1667, 0.3333, 0.0723], ["N", 0.3333, 0.6667, 0.0723], ["N", 0.3333, 0.1667, 0.0723], ["N", 0.5, 0.5, 0.0723], ["N", 0.6667, 0.8333, 0.0723], ["N", 0.5, 0.0, 0.0723], ["N", 0.6667, 0.3333, 0.0723], ["N", 0.8333, 0.6667, 0.0723], ["N", 0.8333, 0.1667, 0.0723], ["Ga", 0.0, 0.5, 0.1159], ["Ga", 0.1667, 0.8333, 0.1159], ["Ga", 0.0, 0.0, 0.1159], ["Ga", 0.1667, 0.3333, 0.1159], ["Ga", 0.3333, 0.6667, 0.1159], ["Ga", 0.3333, 0.1667, 0.1159], ["Ga", 0.5, 0.5, 0.1159], ["Ga", 0.6667, 0.8333, 0.1159], ["Ga", 0.5, 0.0, 0.1159], ["Ga", 0.6667, 0.3333, 0.1159], ["Ga", 0.8333, 0.6667, 0.1159], ["Ga", 0.8333, 0.1667, 0.1159], ["N", 0.1667, 0.6667, 0.1302], ["N", 0.3333, 1.0, 0.1302], ["N", 0.1667, 0.1667, 0.1302], ["N", 0.3333, 0.5, 0.1302], ["N", 0.5, 0.8333, 0.1302], ["N", 0.5, 0.3333, 0.1302], ["N", 0.6667, 0.6667, 0.1302], ["N", 0.8333, 1.0, 0.1302], ["N", 0.6667, 0.1667, 0.1302], ["N", 0.8333, 0.5, 0.1302], ["N", 0.0, 0.8333, 0.1302], ["N", 1.0, 0.3333, 0.1302], ["Ga", 0.1667, 0.6667, 0.1739], ["Ga", 0.3333, 1.0, 0.1739], ["Ga", 0.1667, 0.1667, 0.1739], ["Ga", 0.3333, 0.5, 0.1739], ["Ga", 0.5, 0.8333, 0.1739], ["Ga", 0.5, 0.3333, 0.1739], ["Ga", 0.6667, 0.6667, 0.1739], ["Ga", 0.8333, 1.0, 0.1739], ["Ga", 0.6667, 0.1667, 0.1739], ["Ga", 0.8333, 0.5, 0.1739], ["Ga", 0.0, 0.8333, 0.1739], ["Ga", 1.0, 0.3333, 0.1739], ["N", 0.0, 0.5, 0.1882], ["N", 0.1667, 0.8333, 0.1882], ["N", 0.0, 0.0, 0.1882], ["N", 0.1667, 0.3333, 0.1882], ["N", 0.3333, 0.6667, 0.1882], ["N", 0.3333, 0.1667, 0.1882], ["N", 0.5, 0.5, 0.1882], ["N", 0.6667, 0.8333, 0.1882], ["N", 0.5, 0.0, 0.1882], ["N", 0.6667, 0.3333, 0.1882], ["N", 0.8333, 0.6667, 0.1882], ["N", 0.8333, 0.1667, 0.1882], ["Ga", 0.0, 0.5, 0.2319], ["Ga", 0.1667, 0.8333, 0.2319], ["Ga", 0.0, 0.0, 0.2319], ["Ga", 0.1667, 0.3333, 0.2319], ["Ga", 0.3333, 0.6667, 0.2319], ["Ga", 0.3333, 0.1667, 0.2319], ["Ga", 0.5, 0.5, 0.2319], ["Ga", 0.6667, 0.8333, 0.2319], ["Ga", 0.5, 0.0, 0.2319], ["Ga", 0.6667, 0.3333, 0.2319], ["Ga", 0.8333, 0.6667, 0.2319], ["Ga", 0.8333, 0.1667, 0.2319], ["N", 0.1667, 0.6667, 0.2462], ["N", 0.3333, 1.0, 0.2462], ["N", 0.1667, 0.1667, 0.2462], ["N", 0.3333, 0.5, 0.2462], ["N", 0.5, 0.8333, 0.2462], ["N", 0.5, 0.3333, 0.2462], ["N", 0.6667, 0.6667, 0.2462], ["N", 0.8333, 1.0, 0.2462], ["N", 0.6667, 0.1667, 0.2462], ["N", 0.8333, 0.5, 0.2462], ["N", 0.0, 0.8333, 0.2462], ["N", 1.0, 0.3333, 0.2462], ["H", 0.3333, 1.0, 0.2689], ["H", 0.1667, 0.1667, 0.2689], ["H", 0.3333, 0.5, 0.2689], ["H", 0.5, 0.8333, 0.2689], ["H", 0.6667, 0.6667, 0.2689], ["H", 0.6667, 0.1667, 0.2689], ["H", 0.8333, 0.5, 0.2689], ["H", 0.0, 0.8333, 0.2689], ["H", 1.0, 0.3333, 0.2689], ["O", 0.031, 0.5182, 0.6647], ["Tb", 0.474, 0.3336, 0.9319], ["O", 0.6836, 0.3542, 0.6667], ["Be", 0.3839, 0.0069, 0.7953], ["O", 0.2861, 0.6243, 0.9559], ["O", 0.6603, 0.4633, 0.7158], ["O", 0.7789, 0.2621, 0.889], ["O", 0.85, 0.7614, 0.8097], ["Be", 0.2673, 0.8731, 0.7499], ["O", 0.2966, 0.0118, 0.7664], ["O", 0.9409, 0.7945, 0.9076], ["O", 0.9454, 0.362, 0.8376], ["Be", 0.284, 0.5128, 0.8542], ["O", 0.0357, 0.0355, 0.9574], ["Tb", 0.9182, 0.9966, 0.7966], ["Tb", 0.8414, 0.584, 0.7783], ["O", 0.3221, 0.9168, 0.718], ["Tb", 0.3242, 0.3268, 0.6935], ["O", 0.6695, 0.6358, 0.7638], ["O", 0.078, 0.4437, 0.9127], ["O", 0.2504, 0.4382, 0.8215], ["O", 0.4139, 0.7899, 0.8944], ["O", 0.1828, 0.8907, 0.668], ["O", 0.1507, 0.7445, 0.8966], ["Tb", 0.9025, 0.1651, 0.8689], ["Be", 0.8143, 0.6372, 0.8983], ["O", 0.2087, 0.0899, 0.7148], ["Be", 0.705, 0.7097, 0.6797], ["O", 0.9991, 0.4906, 0.9626], ["Tb", 0.5819, 0.8597, 0.855], ["O", 0.9228, 0.4318, 0.7806], ["Be", 0.1651, 0.5288, 0.6808], ["O", 0.6477, 0.3242, 0.9579], ["O", 0.3212, 0.1584, 0.9578], ["O", 0.6639, 0.8071, 0.6643], ["O", 0.8297, 0.6171, 0.8618], ["O", 0.4706, 0.9672, 0.669], ["Be", 0.7273, 0.7553, 0.7415], ["Be", 0.9288, 0.7356, 0.8383], ["O", 0.826, 0.6767, 0.9616], ["Be", 0.6791, 0.6384, 0.9479], ["Tb", 0.9833, 0.3235, 0.7469], ["O", 0.4349, 0.7242, 0.7449], ["Be", 0.2613, 0.713, 0.8821], ["Tb", 0.1164, 0.5378, 0.8074], ["Tb", 0.9728, 0.5108, 0.8739], ["O", 0.8454, 0.1484, 0.6681], ["Be", 0.1499, 0.2984, 0.8372], ["O", 0.6398, 0.3608, 0.7726], ["Be", 0.0856, 0.8618, 0.8901], ["Tb", 0.6605, 0.1637, 0.6937], ["O", 0.3707, 0.2544, 0.7933], ["Be", 0.5878, 0.5446, 0.7302], ["O", 0.9625, 0.6574, 0.7374], ["Be", 0.5982, 0.3313, 0.7382], ["O", 0.2077, 0.7243, 0.7628], ["O", 0.204, 0.4819, 0.7662], ["Tb", 0.3936, 0.4676, 0.7814], ["Be", 0.2702, 0.6246, 0.7476], ["O", 0.8307, 0.132, 0.7769], ["O", 0.5933, 0.3111, 0.8297], ["Be", 0.6846, 0.7073, 0.8023], ["O", 0.1264, 0.3342, 0.9611], ["Be", 0.3388, 0.3978, 0.8848], ["Tb", 0.8509, 0.9198, 0.9248], ["Be", 0.1797, 0.0285, 0.9447], ["O", 0.2072, 0.0084, 0.9069], ["Be", 0.639, 0.1553, 0.874], ["O", 0.3166, 0.6557, 0.6693], ["O", 0.4293, 0.5598, 0.8711], ["Be", 0.1396, 0.3386, 0.907], ["Be", 0.6359, 0.4601, 0.6793], ["O", 0.5097, 0.4745, 0.6671], ["Be", 0.3474, 0.0727, 0.7276], ["O", 0.7618, 0.9345, 0.8817], ["O", 0.5013, 0.1904, 0.7232], ["O", 0.1799, 0.8823, 0.959], ["O", 0.662, 0.7878, 0.9542], ["Tb", 0.6025, 0.9217, 0.7683], ["Be", 0.5301, 0.3072, 0.7985], ["O", 0.0301, 0.0393, 0.6676], ["O", 0.8508, 0.5197, 0.912], ["Tb", 0.3675, 0.9343, 0.9238], ["Tb", 0.503, 0.789, 0.6972], ["O", 0.1819, 0.3445, 0.8708], ["Be", 0.0141, 0.1861, 0.9484], ["O", 0.0754, 0.8792, 0.8545], ["O", 0.0071, 0.1736, 0.9125], ["O", 0.6495, 0.6941, 0.7121], ["O", 0.1104, 0.1035, 0.7674], ["O", 0.489, 0.0921, 0.8872], ["Tb", 0.5972, 0.4914, 0.8562], ["Be", 0.959, 0.1195, 0.6817], ["Tb", 0.4498, 0.6334, 0.9237], ["O", 0.5648, 0.5679, 0.8154], ["O", 0.9763, 0.126, 0.7181], ["O", 0.4275, 0.4396, 0.7343], ["O", 0.6611, 0.6084, 0.911], ["Be", 0.0895, 0.0888, 0.7333], ["O", 0.1364, 0.5599, 0.718], ["Be", 0.1493, 0.8356, 0.8308], ["O", 0.5269, 0.5177, 0.9602], ["Tb", 0.8896, 0.527, 0.6966], ["Tb", 0.0098, 0.6787, 0.9408], ["O", 0.0343, 0.6843, 0.8205], ["Tb", 0.3218, 0.099, 0.8631], ["Be", 0.1743, 0.0348, 0.6783], ["O", 0.5342, 0.0471, 0.7903], ["O", 0.217, 0.6123, 0.8555], ["O", 0.8283, 0.3291, 0.7194], ["O", 0.4201, 0.3142, 0.8806], ["Be", 0.0954, 0.6498, 0.7382], ["O", 0.6632, 0.8424, 0.8083], ["O", 0.676, 0.9952, 0.7204], ["Be", 0.3196, 0.9174, 0.6834], ["O", 0.3099, 0.4046, 0.9185], ["O", 0.3163, 0.1636, 0.6646], ["Be", 0.256, 0.126, 0.7764], ["O", 0.1721, 0.3719, 0.6711], ["Tb", 0.8192, 0.3143, 0.9359], ["Be", 0.1317, 0.4757, 0.9479], ["Tb", 0.7431, 0.2424, 0.8067], ["O", 0.3002, 0.9495, 0.8242], ["O", 0.857, 0.1502, 0.9589], ["O", 0.8139, 0.9046, 0.7505], ["O", 0.5107, 0.9916, 0.958], ["O", 0.6765, 0.0845, 0.8474], ["O", 0.0326, 0.1506, 0.8312], ["Be", 0.8225, 0.0168, 0.7291], ["O", 0.786, 0.6351, 0.6682]]}, "definitions": "The barrier for holes is the channel's valence edge less the insulator's, and that for electrons is the insulator's conduction edge less the channel's. By our own rule, the glass's valence edge passes over one filled level for every 20 anions, which in oxides usually puts it 0.2 to 0.7 eV under the highest, and with nitrogen can put it further. Its conduction edge passes over up to as many empty levels that are spread over fewer than ten atoms.", "run_times": ["r²SCAN and HSE06 on the channel's crystal in our DFT code (4 atoms): 11 s on 16 vCPUs (Intel Xeon).", "melt, quench and vibrations of the glass with PET-MAD, 6 runs (121 atoms): 1,075 to 2,117 s each on 4 vCPUs (Intel Xeon).", "r²SCAN relaxation of the glass in our DFT code, 6 runs (121 atoms): 95 to 369 s each on 16 vCPUs (AMD EPYC, Intel Xeon).", "levels of the glass in our DFT code, once with HSE06 and twice with dielectric-dependent PBE0, 6 runs (121 atoms): 212 to 403 s each on 16 vCPUs (AMD EPYC, Intel Xeon).", "melt and quench of the insulator on the channel with PET-MAD, 10 runs (298 atoms): 808 to 1,877 s each on 16 vCPUs (AMD EPYC, Intel Xeon).", "r²SCAN relaxation of the stack in our DFT code, 10 runs (388 atoms): 282 to 616 s each on 16 vCPUs (AMD EPYC, Intel Xeon)."]}